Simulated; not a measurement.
{"formula": "V2NiPd", "space_group": "P4/mmm", "property": "magnetic moments under pressure", "method": {"name": "r²SCAN, from cells of slightly less and more volume with the shape and atoms relaxed, at 0 K", "program": "dft", "known_error": "In our tests of r²SCAN on three strongly magnetic metals, the net moment's fall with pressure was within 12% of the measured one in two of them, but three times too small in YFe₂, and in 29 crystals whose d ln m/d ln V was 1 or more, another meta-GGA found no magnetic order in half, and typically differed by a factor of two in the rest."}, "notes": ["The remaining notes are on the crystal's structure and ground state.", "r²SCAN can give a metal moments that are too large, or that the real one lacks, and can choose the wrong order."], "values": {"log_moment_slope_with_log_volume": 6.29, "hydrostatic_bulk_modulus_GPa": 184}, "structure": {"cell": {"a": 3.668, "c": 3.833}, "sites": [["V", "2e", 0, 0.5, 0.5], ["Ni", "1a", 0, 0, 0], ["Pd", "1c", 0.5, 0.5, 0]], "relaxed_in": "r²SCAN", "starting_structure": "a calculated one from the Alexandria database"}, "ground_state": {"method": "r²SCAN", "program": "dft", "energy_above_hull_meV_per_atom": 62, "magnetic_order": "antiferromagnetic"}, "notes_on_the_results": {"notes": ["With 2% less and more volume (steps of 0.02 in ln V), and the shape and atoms relaxed, in the same magnetic order, the pressure changes by +3.89 and −3.46 GPa, which is a bulk modulus of 184 GPa. Each 1% of volume changes a by 0.39% and c by 0.22%.", "The integral of the spin density's size, which is 0.48 μB per atom, changes by −12.42% when squeezed and by +12.73% when stretched, so d ln m/d ln V is 6.29."]}, "run_times": {"this_property": ["r²SCAN relaxation in a fixed cell, 7 runs (4 atoms, 3,888 k-points, spin-polarised, 1 step): 11 to 32 s each on 16 vCPUs, summing to 2.8 min."]}}